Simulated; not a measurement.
{"step": "CH3CHNCH3* → CH3CNCH3* + H*", "face": "MnP-type RhSi(011)", "about": "Part of a network of reactions for the thermal atomic layer deposition of RhSi on itself. The slab was cut from the crystal at rev-vdW-DF2's lattice (a = 5.570, b = 3.107, c = 6.393 Å), and is 7.0 Å thick, with its lowest 50% of atoms held and Si outermost. In rev-vdW-DF2 it had the lowest surface energy of 38 endings of 9 low-index faces that aren't polar, each in its smallest cell, at chemical potentials midway between those of the film's equilibria with its two neighbouring solids. In rev-vdW-DF2's tests of this slab with Cl, CO and an adatom, a finer k-mesh than the energies' moved an energy of adsorption by up to 0.02 eV (1.2%), and more held layers by 0.05 eV (3.8%), where the percentages are of those energies' mean size. The film is taken to be this form of the crystal, though it may grow in another, or be amorphous.", "method": "Plane-wave PAW DFT in our DFT code. rev-vdW-DF2 made the structures and vibrations, from starts that learned potentials proposed, and r²SCAN+rVV10, optB88-vdW and RPBE are single points on those structures. optB88-vdW is close kin to rev-vdW-DF2, so their agreement shows little, and RPBE has no dispersion, so it binds large fragments too weakly. A star marks what is adsorbed. Each fragment is alone in its cell on a clean face, where a film that grows is crowded and rough. Energies are electronic, with no zero-point energy unless they say so. The slab is Rh48Si48, with its lowest 48 atoms held, in a cell of 1.58 nm² by 25 Å, with a dipole correction. Its k-mesh is 2×2 shifted for structures and 2×2 shifted for energies, which are extrapolated from a Gaussian smearing of 0.2 eV. Each energy had a search for lower electronic states. rev-vdW-DF2's also tested for a magnet, and the other methods have spin only where it found one. Wavenumbers are with the slab held still, so by the reduced mass the stretch of a bond to one of its atoms is too low, by up to about half where that atom is much the lighter. Reactants and products are each at their lowest found, and apart, from runs that aren't among those timed here. Free molecules and solids were relaxed in rev-vdW-DF2 too, in cells and meshes of their own, and each method has one cutoff for them and the slab. Atoms count as bonded within 1.22 times the sum of their covalent radii plus 0.1 Å, and hollows of different stacking aren't told apart.", "search": "The learned potential PET-MAD began 18 scans and 40 guesses with the bonds half made, and refined the lowest, which it also tried at 24 other places. Another learned potential climbed from 32 copies of the lowest tops. DFT tried 3 of the lowest paths, and a lower one may exist. Moves between sites and conformers are taken to be faster than the step. One calculator jumped between all these structures, which is the likely cause of any warning on its trajectory's energy.", "known_errors": ["Against 15 barriers of small molecules on Ru, Rh, Ir and NiAl, derived from measurements (three are those of functionals that match molecular beams, one of them RPBE), the mean absolute error was 0.41 eV (46% of the mean size) in rev-vdW-DF2, 0.50 (55%) in r²SCAN+rVV10, 0.35 (39%) in optB88-vdW and 0.16 (18%) in RPBE. On average rev-vdW-DF2 put the 7 from the gas 0.56 eV (77%) too low, the 5 splittings on the surface 0.29 eV (31%) too low and the 3 recombinations 0.28 eV (22%) too high. In rev-vdW-DF2, 29 differences between them of over 0.2 eV (0.87 on average) were 58% off, and 86% had the right sign. So rev-vdW-DF2 missed our pass mark (0.2 eV and 25%, with differences under 50% off and 85% right in sign). RPBE met it. Trends between faces are barely tested. No measured case had a halogen, a precursor or a large ligand, or was on Mo or a silicide.", "A random 162 steps were searched again on PET-MAD alone, about three times as hard and from another seed. In rev-vdW-DF2 its top was over 0.1 eV lower (about 14% of a typical barrier) in 24, and that much higher in 11. Only 10 of the lower ones were converged saddles that lead to the products, and those were at most 0.5 eV lower.", "As a test of the program alone, VASP made r²SCAN+rVV10 single points on the same structures for 1099 steps of smaller fragments without spin. Its barriers differed from our DFT code's by a mean 0.004 eV (0.6% of their mean size), and by at most 0.03."], "outcome": "The top is a saddle that was converged on DFT's forces, with a negative curvature along its mode. DFT relaxations from its two sides gave the structures before and after it. Those could stop at 0.05 eV/Å, so either may be a shelf and no true minimum.", "top_above_the_reactants_eV": {"rev-vdW-DF2": 0.73, "r²SCAN+rVV10": 0.73, "optB88-vdW": 0.82, "RPBE": 0.91, "range": "0.18 eV, 23% of their mean size (0.09 eV without RPBE)"}, "top_above_the_free_molecule_eV": {"rev-vdW-DF2": -0.85, "r²SCAN+rVV10": -1.05, "optB88-vdW": -0.81, "RPBE": 0.28, "range": "1.33 eV, 178% of their mean size (0.24 eV without RPBE)", "signs": "differ, but only by RPBE's"}, "reaction_energy_eV": {"rev-vdW-DF2": 0.0, "r²SCAN+rVV10": -0.04, "optB88-vdW": 0.02, "RPBE": 0.1, "range": "0.14 eV, of values near zero (0.06 eV without RPBE)", "signs": "differ, but only by RPBE's"}, "rates": {"about": "By transition-state theory, at kT/h over the highest in free energy of the top and the two sides, with no tunnelling, diffusion or count of equivalent paths. Where two fragments meet, a constant is per site, and is to be multiplied by both coverages. The adsorbate's atoms vibrate harmonically on a rigid slab, with imaginary modes and those under 50 cm⁻¹ raised to that, which understates the entropy of what is loosely bound.", "°C": [200, 300, 400], "forward": {"rev-vdW-DF2_zero_point_change_to_the_top_eV": -0.14, "rev-vdW-DF2_prefactor_over_the_top_at_300_°C_per_s": "9.0e+11", "log10_rate_constant_per_s": {"rev-vdW-DF2": [5.6, 6.7, 7.5], "r²SCAN+rVV10": [5.6, 6.8, 7.5], "optB88-vdW": [4.7, 6.0, 6.9], "RPBE": [3.7, 5.2, 6.2], "range": [1.9, 1.6, 1.3], "range_without_RPBE": [0.9, 0.8, 0.6]}}, "backward": {"rev-vdW-DF2_zero_point_change_to_the_top_eV": -0.04, "rev-vdW-DF2_prefactor_over_the_top_at_300_°C_per_s": "2.2e+12", "log10_rate_constant_per_s": {"rev-vdW-DF2": [5.0, 6.3, 7.2], "r²SCAN+rVV10": [4.5, 5.9, 6.9], "optB88-vdW": [4.3, 5.7, 6.7], "RPBE": [4.1, 5.6, 6.6], "range": [0.9, 0.7, 0.6], "range_without_RPBE": [0.7, 0.6, 0.5]}}, "from_the_gas": {"about": "Of an ideal gas that is trapped at every collision, and then either leaves or takes this step, on 15 sites a nm².", "collisions_per_site_and_s_at_10_Pa": [11000.0, 9700.0, 9000.0], "log10_chance_per_collision": {"rev-vdW-DF2": [0.0, 0.0, 0.0], "r²SCAN+rVV10": [0.0, 0.0, 0.0], "optB88-vdW": [0.0, 0.0, 0.0], "RPBE": [-7.5, -7.1, -6.7], "range": [7.5, 7.1, 6.7], "range_without_RPBE": [0.0, 0.0, 0.0]}}}, "in_rev-vdW-DF2": {"apart": {"CH3CHNCH3*": "N to 1 Si", "CH3CNCH3*": "C to 1 Rh; N to 1 Si", "H*": "H to 1 Si"}, "along_the_path": {"before": {"eV_against_the_top_on_the_structures_mesh": -0.34, "parting_C5–H6_Å": 1.11, "bonded": "C to 1 Rh; N to 1 Si"}, "top": {"eV_against_the_top_on_the_structures_mesh": 0.0, "parting_C5–H6_Å": 1.45, "bonded": "C to 1 Rh; H to 1 Si; N to 1 Si"}, "after": {"eV_against_the_top_on_the_structures_mesh": -0.87, "parting_C5–H6_Å": 2.98, "bonded": "C to 1 Rh; H to 1 Si; N to 1 Si"}}, "at_the_top": {"bonds_to_the_slab_Å": {"C5–Rh(s)": [2.14], "H6–Si(s)": [1.68], "N7–Si(s)": [1.78]}, "own_bonds_Å": {"C1–C5": 1.51, "C5–N7": 1.37, "N7–C8": 1.46}, "bader_charge_e": -0.96, "bader_charges_e": {"C1": 0.03, "C5": 0.31, "N7": -1.41, "C8": 0.34}, "work_function_eV": {"clean": 4.84, "with_it": 4.34}, "d_band_centre_of_the_bonded_atoms_when_clean_eV": -2.06, "largest_move_of_a_slab_atom_Å": 0.17, "wavenumbers_cm-1": "849i 71 136 142 158 229 237 289 305 377 535 659 895 951 1007 1046 1078 1089 1175 1299 1337 1394 1409 1415 1432 1446 1483 2895 2915 2964 2979 2996 3022", "structure_Å": "C1 0.00 0.00 2.24; H2 0.68 0.80 1.91; H3 -0.25 0.16 3.30; H4 0.53 -0.96 2.14; C5 -1.22 -0.04 1.36; H6 -1.66 1.32 1.61; N7 -2.27 -0.85 1.71; C8 -2.67 -1.13 3.08; H9 -1.88 -1.67 3.63; H10 -3.57 -1.75 3.07; H11 -2.90 -0.19 3.62; Rh(s) -1.11 -0.02 -0.77; Si(s) -1.78 2.13 0.14; Si(s) -3.07 -1.19 0.15"}}, "notes": ["No barrier was sought between the gas and its adsorbed state."], "run_times": ["a search for a fragment's poses with the learned potential PET-MAD (107 atoms): 723 s on 16 vCPUs (AMD EPYC).", "a search for a step's saddles with the learned potential PET-MAD (107 atoms): 1,612 s on 16 vCPUs (Intel Xeon).", "rev-vdW-DF2 search for a saddle and its ends in our DFT code, with the learned potential PET-MAD choosing the steps (107 atoms): 1,226 s on 16 vCPUs (Intel Xeon).", "rev-vdW-DF2 relaxation of a slab in our DFT code (96 atoms): 34 s on 16 vCPUs (AMD EPYC).", "rev-vdW-DF2 single point on a slab in our DFT code, with a search for lower electronic states, 3 runs (96 to 107 atoms): 30 to 239 s each on 16 vCPUs (AMD EPYC).", "r²SCAN+rVV10 single point on a slab in our DFT code, with a search for lower electronic states, 2 runs (96 to 107 atoms): 138 to 208 s each on 16 vCPUs (AMD EPYC, Intel Xeon).", "optB88-vdW single point on a slab in our DFT code, with a search for lower electronic states, 2 runs (96 to 107 atoms): 26 to 153 s each on 16 vCPUs (AMD EPYC, Intel Xeon).", "RPBE single point on a slab in our DFT code, with a search for lower electronic states, 2 runs (96 to 107 atoms): 19 to 45 s each on 16 vCPUs (AMD EPYC, Intel Xeon).", "searches for saddles and their ends with a learned potential, and not DFT (107 atoms): 25 s on one shared H100.", "rev-vdW-DF2 force constants of an adsorbate by finite differences in our DFT code, 2 runs (107 atoms): 575 to 1,114 s each on 16 vCPUs (AMD EPYC, Intel Xeon)."]}